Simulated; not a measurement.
{"material": "amorphous SiO₂/largely crystalline HfO₂ with an oxide layer of 75% Ba and 25% Y", "family": "dipole layers between amorphous silica and largely crystalline hafnia", "design": {"dopant": "Ba", "codopant": "Y", "share": 25}, "added_cations_1e14_per_cm2": {"Ba": 5.44, "Y": 1.81}, "method": "Learned potentials made this structure. NEP89 quenched the two films, and PET-MAD relaxed them, and then, with every mass set to 25 u, melted the middle of the stack at 5000 K, held it at 3200 K for 4.5 ps, cooled it to 1400 K in 9 ps and then to 100 K, and relaxed it. r²SCAN at 500 eV (PAW, Γ point, dipole correction) then relaxed it for up to 12 steps, towards 0.12 eV/Å. Atoms tagged 0 stayed where the potentials put them, and those tagged 2 moved as one body. The undoped stacks' and crystalline oxides' values were calculated beforehand in the DFT code, with the same PAW files. A threshold shift is the vacuum step of a blank, which is the same stack with a layer of HfO₂, less this stack's.", "check_against_measurements": "This method missed its check: for six elements, differences between mean shifts were 0.32 V off, where 0.25 was allowed and predicting no change gives 0.44. That supports a large change's direction, and not its size. The other quantities are unchecked. No measured shift was compared for Ba. Measured with Y alone, in other stacks: −0.14 V for 0.1 nm of its oxide, and −0.22 V for 0.7 nm (Zheng et al., IEEE Transactions on Electron Devices, 2022).", "limits": "There is no silicon channel, gate metal or fixed charge, and the layer was put at the interface by hand. The potentials have no explicit long-range electrostatics. PET-MAD's energies favour large dipoles more than r²SCAN's do, so it probably exaggerates differences between layers. The slab's free faces can set its gap. The melt's height is fixed by an assumed volume for each oxide, which the added thickness mostly repeats.", "note": "This is one small glass. Its step scatters from glass to glass by 0.6 to 1.2 V, depending on the layer, so only the mean of many is a prediction. A state's shares are as the DFT code divides it among the atoms, and another division would give other shares.", "zero_of_the_shifts": "The blank only adds HfO₂ to HfO₂, which should shift nothing, yet its vacuum step lies 0.26 ± 0.05 V from that of the stack with no layer, for an unknown cause. So the zero of these shifts is unsure by about that much, and those from the blank were mostly more negative than the measured ones.", "threshold_shift_of_all_cells_V": {"mean": -1.22, "standard_error": 0.086, "cells": 128, "mean_from_the_stack_with_no_layer": -0.955}, "r2SCAN": {"vacuum_step_hafnia_less_silica_eV": 0.44, "slab_gap_eV": 3.174, "highest_filled_state_shares": {"Si": 0.0, "O": 0.94, "Hf": 0.02, "Y": 0.02, "Ba": 0.02}, "lowest_empty_state_shares": {"Si": 0.41, "O": 0.57, "Hf": 0.0, "Y": 0.01, "Ba": 0.01}, "threshold_shift_V": -1.968, "largest_force_left_eV_per_angstrom": 0.073, "dopants": {"Ba": {"effective_coordination_number": 5.94, "oxygen_bond_angstrom": 2.705, "share_of_its_oxygens_on_Si": 0.64, "share_of_its_oxygens_on_Hf": 0.45}, "Y": {"effective_coordination_number": 3.72, "oxygen_bond_angstrom": 2.167, "share_of_its_oxygens_on_Si": 0.88, "share_of_its_oxygens_on_Hf": 0.12}}, "Si_O_Si_bridges": 39, "oxygens_on_one_Si": 17, "O_O_bonds": 0}, "structure_from_the_learned_potentials": {"cell_angstrom": [10.5, 10.5, 30.0], "elements": "Si O O O O O O O O O Si O Si O O Si Si Si O O O O Si O O O O O Si O O Si O O O Si Si O O O O O O O O Si O Si O O Si Si Si O Si Si Si Si O O Si O O Si O O O Si O O Si O O O Hf Hf Hf O O Hf Hf O O O O Hf O O O Hf O O Hf O O O Hf O O Hf Hf Hf O Hf O O O O Hf O Hf O O O Hf Hf O O O O Hf O Hf O Hf O O O O Hf O O O O O O O Hf O O O O Hf Hf O O Y O Ba O O O Ba Ba Ba Ba Ba O O Y O", "tags": "10111111100010110000100100100100111111000100100010111111100011001100011121121111111122221112121212122121122122222111212221212212122211211121122211111111111111111", "positions_angstrom": [[9.888, 4.743, 12.705], [1.604, 3.578, 8.85], [8.71, 1.852, 9.892], [4.558, 0.692, 10.816], [10.009, 6.192, 11.889], [8.064, 9.79, 10.142], [8.108, 10.145, 14.553], [5.545, 6.48, 11.916], [4.593, 8.618, 10.704], [5.848, 6.997, 9.213], [1.526, 3.075, 7.317], [8.261, 9.441, 5.586], [8.224, 2.329, 11.341], [1.726, 1.472, 7.252], [10.083, 1.445, 14.814], [1.112, 0.781, 14.991], [8.939, 3.014, 6.232], [4.393, 4.19, 7.259], [9.164, 0.213, 7.709], [5.529, 4.785, 6.2], [6.622, 2.297, 11.55], [5.599, 0.946, 6.414], [9.341, 0.075, 6.091], [1.68, 0.718, 13.462], [7.541, 5.536, 7.77], [2.897, 3.779, 6.653], [4.415, 5.801, 14.301], [0.413, 10.182, 5.829], [8.28, 0.438, 9.029], [7.627, 2.321, 14.66], [4.138, 5.215, 8.492], [7.196, 8.347, 6.218], [3.378, 6.278, 10.431], [8.938, 8.566, 12.113], [10.499, 0.118, 10.02], [8.605, 1.122, 14.269], [0.983, 9.468, 9.634], [9.113, 5.077, 14.048], [1.435, 9.415, 8.069], [3.192, 10.084, 6.181], [8.231, 4.339, 5.528], [8.76, 0.976, 12.366], [5.116, 2.912, 7.955], [6.744, 0.899, 8.744], [8.422, 6.91, 9.958], [7.1, 5.345, 6.21], [7.702, 2.66, 7.256], [7.386, 6.855, 8.714], [2.45, 9.864, 10.347], [7.171, 6.848, 5.53], [3.178, 4.759, 9.757], [4.86, 7.023, 10.542], [5.659, 1.052, 11.968], [8.955, 3.662, 11.778], [4.042, 9.925, 9.941], [9.567, 7.43, 10.976], [8.115, 9.931, 11.751], [1.708, 10.411, 6.813], [7.702, 8.119, 7.747], [9.097, 1.572, 5.44], [5.467, 6.875, 13.544], [2.962, 4.634, 16.04], [4.488, 10.1, 8.41], [6.295, 1.896, 7.552], [0.356, 8.048, 10.196], [6.583, 10.199, 12.18], [5.653, 8.899, 6.236], [4.717, 10.113, 6.801], [10.487, 3.394, 6.743], [3.34, 3.674, 10.866], [3.888, 5.955, 15.895], [2.911, 7.251, 16.049], [4.739, 5.956, 24.56], [8.946, 9.482, 20.791], [5.191, 9.163, 19.38], [6.178, 9.459, 23.033], [7.82, 4.155, 20.502], [3.397, 1.472, 18.592], [3.969, 4.411, 19.119], [5.129, 2.508, 19.278], [2.378, 7.876, 20.397], [1.544, 8.317, 18.532], [1.147, 2.476, 20.936], [3.424, 10.204, 15.354], [2.298, 5.958, 24.508], [0.928, 2.458, 23.028], [9.99, 9.458, 24.56], [5.063, 0.709, 22.742], [6.39, 5.918, 20.865], [2.612, 9.052, 16.796], [6.563, 7.659, 18.887], [10.312, 7.708, 22.745], [2.929, 2.962, 17.251], [5.064, 7.707, 22.746], [9.248, 7.921, 18.733], [10.314, 4.209, 22.744], [7.738, 0.696, 20.337], [2.298, 2.458, 24.501], [4.099, 7.255, 19.606], [8.844, 4.207, 24.137], [6.181, 2.458, 23.038], [5.461, 5.865, 18.925], [9.99, 5.958, 24.559], [7.987, 7.614, 20.36], [4.393, 9.314, 17.576], [5.064, 4.207, 22.745], [2.339, 0.706, 22.546], [1.09, 9.46, 20.903], [0.929, 5.959, 23.034], [2.298, 9.462, 24.506], [3.591, 4.206, 24.134], [7.549, 2.461, 24.516], [7.592, 4.204, 22.553], [6.57, 4.106, 18.906], [2.373, 4.019, 20.414], [10.243, 9.575, 19.243], [7.591, 0.713, 22.553], [8.815, 2.49, 20.104], [7.59, 7.708, 22.552], [4.739, 9.457, 24.557], [3.592, 0.706, 24.131], [6.413, 2.43, 20.934], [6.178, 5.957, 23.035], [3.571, 9.657, 20.435], [3.593, 7.706, 24.135], [7.548, 9.461, 24.506], [6.471, 9.404, 20.933], [2.341, 4.21, 22.547], [1.009, 0.591, 18.798], [8.843, 7.707, 24.136], [9.992, 2.456, 24.557], [10.312, 0.707, 22.742], [5.193, 5.928, 16.857], [4.83, 8.32, 13.669], [4.739, 2.455, 24.56], [1.522, 3.716, 18.537], [1.58, 5.973, 20.699], [2.334, 0.863, 20.303], [7.549, 5.959, 24.508], [3.71, 2.467, 20.778], [8.954, 5.784, 20.297], [2.341, 7.708, 22.551], [0.928, 9.458, 23.032], [8.844, 0.707, 24.136], [6.863, 6.594, 14.293], [0.885, 9.872, 15.804], [3.509, 9.942, 13.329], [4.931, 2.741, 17.067], [9.844, 2.335, 17.704], [1.839, 1.975, 15.873], [8.741, 0.277, 18.591], [0.814, 4.054, 12.766], [1.116, 2.117, 10.968], [0.087, 5.919, 18.173], [9.017, 7.784, 14.847], [5.803, 0.473, 16.139], [3.134, 3.55, 13.564], [4.795, 1.278, 13.29], [8.726, 4.85, 16.826], [7.41, 4.554, 15.358], [6.06, 0.637, 19.025]]}, "structure_after_r2SCAN": {"cell_angstrom": [10.5, 10.5, 30.0], "elements": "Si O O O O O O O O O Si O Si O O Si Si Si O O O O Si O O O O O Si O O Si O O O Si Si O O O O O O O O Si O Si O O Si Si Si O Si Si Si Si O O Si O O Si O O O Si O O Si O O O Hf Hf Hf O O Hf Hf O O O O Hf O O O Hf O O Hf O O O Hf O O Hf Hf Hf O Hf O O O O Hf O Hf O O O Hf Hf O O O O Hf O Hf O Hf O O O O Hf O O O O O O O Hf O O O O Hf Hf O O Y O Ba O O O Ba Ba Ba Ba Ba O O Y O", "tags": "10111111100010110000100100100100111111000100100010111111100011001100011121121111111122221112121212122121122122222111212221212212122211211121122211111111111111111", "positions_angstrom": [[10.048, 4.668, 12.659], [1.604, 3.578, 8.85], [8.744, 1.85, 9.845], [4.612, 0.598, 10.812], [10.088, 6.052, 11.752], [8.06, 9.748, 10.089], [8.294, 9.955, 14.308], [5.67, 6.48, 11.882], [4.529, 8.544, 10.727], [5.848, 6.997, 9.213], [1.526, 3.075, 7.317], [8.261, 9.441, 5.586], [8.301, 2.258, 11.331], [1.726, 1.472, 7.252], [10.388, 1.196, 14.474], [1.473, 0.427, 14.695], [8.939, 3.014, 6.232], [4.393, 4.19, 7.259], [9.164, 0.213, 7.709], [5.529, 4.785, 6.2], [6.694, 2.21, 11.54], [5.599, 0.946, 6.414], [9.341, 0.075, 6.091], [1.832, 0.401, 13.077], [7.541, 5.536, 7.77], [2.897, 3.779, 6.653], [4.386, 5.787, 14.08], [0.413, 10.182, 5.829], [8.28, 0.438, 9.029], [7.901, 2.106, 14.486], [4.138, 5.215, 8.492], [7.196, 8.347, 6.218], [3.423, 6.165, 10.496], [9.013, 8.447, 12.019], [10.479, 0.028, 10.019], [8.88, 0.914, 14.075], [0.984, 9.405, 9.63], [9.406, 5.031, 14.064], [1.435, 9.415, 8.069], [3.192, 10.084, 6.181], [8.231, 4.339, 5.528], [8.86, 0.855, 12.229], [5.116, 2.912, 7.955], [6.744, 0.899, 8.744], [8.456, 6.85, 9.908], [7.1, 5.345, 6.21], [7.702, 2.66, 7.256], [7.386, 6.855, 8.714], [2.461, 9.825, 10.307], [7.171, 6.848, 5.53], [3.197, 4.68, 9.748], [4.886, 6.954, 10.558], [5.749, 0.949, 11.941], [9.021, 3.565, 11.841], [4.045, 9.871, 9.929], [9.629, 7.326, 10.922], [8.189, 9.812, 11.709], [1.708, 10.411, 6.813], [7.702, 8.119, 7.747], [9.097, 1.572, 5.44], [5.62, 6.775, 13.542], [2.942, 4.519, 15.8], [4.488, 10.1, 8.41], [6.295, 1.896, 7.552], [0.42, 7.948, 10.132], [6.65, 10.094, 12.12], [5.653, 8.899, 6.236], [4.717, 10.113, 6.801], [10.487, 3.394, 6.743], [3.458, 3.52, 10.753], [3.807, 5.892, 15.654], [2.8, 7.146, 15.792], [4.984, 5.509, 24.098], [9.172, 8.988, 20.343], [5.414, 8.747, 18.875], [6.423, 9.012, 22.571], [8.072, 3.741, 20.025], [3.621, 1.165, 18.116], [4.137, 3.99, 18.691], [5.374, 2.107, 18.841], [2.607, 7.425, 20.0], [1.673, 7.738, 18.216], [1.382, 1.958, 20.444], [3.16, 10.122, 15.055], [2.542, 5.511, 24.046], [1.172, 2.011, 22.566], [10.234, 9.011, 24.098], [5.308, 0.262, 22.28], [6.636, 5.528, 20.411], [2.555, 8.972, 16.699], [6.777, 7.234, 18.382], [10.557, 7.261, 22.283], [3.169, 2.746, 16.87], [5.309, 7.26, 22.284], [9.426, 7.509, 18.155], [10.558, 3.762, 22.282], [7.979, 0.268, 19.885], [2.542, 2.011, 24.039], [4.341, 6.86, 19.243], [9.088, 3.759, 23.675], [6.425, 2.011, 22.576], [5.624, 5.467, 18.529], [10.234, 5.51, 24.097], [8.179, 7.167, 19.899], [4.489, 9.02, 17.133], [5.308, 3.76, 22.283], [2.584, 0.258, 22.084], [1.332, 9.059, 20.457], [1.173, 5.512, 22.572], [2.542, 9.014, 24.044], [3.836, 3.758, 23.672], [7.793, 2.014, 24.054], [7.836, 3.756, 22.091], [6.73, 3.713, 18.491], [2.576, 3.563, 19.991], [10.463, 9.061, 18.811], [7.836, 0.266, 22.091], [9.047, 2.064, 19.664], [7.835, 7.26, 22.09], [4.983, 9.01, 24.095], [3.836, 0.259, 23.669], [6.658, 1.988, 20.468], [6.422, 5.51, 22.573], [3.82, 9.232, 19.971], [3.837, 7.259, 23.673], [7.793, 9.014, 24.044], [6.689, 8.977, 20.437], [2.586, 3.762, 22.085], [1.521, -0.191, 18.135], [9.087, 7.26, 23.674], [10.236, 2.009, 24.095], [10.557, 0.26, 22.28], [5.121, 5.802, 16.59], [5.139, 8.286, 13.77], [4.983, 2.008, 24.098], [1.681, 3.293, 18.162], [1.816, 5.515, 20.266], [2.631, 0.411, 19.854], [7.793, 5.512, 24.046], [3.963, 2.013, 20.348], [9.188, 5.389, 19.839], [2.585, 7.26, 22.089], [1.173, 9.011, 22.57], [9.088, 0.26, 23.674], [6.977, 6.307, 14.252], [0.854, 9.593, 15.512], [3.649, 9.68, 13.065], [5.15, 2.51, 16.572], [10.133, 1.898, 17.241], [2.039, 1.796, 15.502], [9.056, -0.148, 18.178], [0.976, 3.983, 12.596], [1.184, 1.979, 10.969], [0.42, 5.481, 17.653], [9.088, 7.717, 15.132], [5.879, 0.189, 15.707], [3.289, 3.434, 13.403], [4.878, 1.111, 13.261], [8.913, 4.24, 16.749], [7.66, 4.232, 15.207], [6.312, 0.239, 18.522]]}, "run_times": ["melt and quench of 2 cells with the learned potential PET-MAD, 64 runs (161 atoms): 1,936 to 6,638 s each on 4 vCPUs (AMD EPYC, Intel Xeon).", "r²SCAN relaxation, 128 runs (161 atoms): 107 to 960 s each on 16 vCPUs (AMD EPYC, Intel Xeon).", "HSE06 single point, 4 runs (161 atoms): 423 to 945 s each on 16 vCPUs (AMD EPYC, Intel Xeon)."]}